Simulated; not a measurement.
{"film": "amorphous In–Ga–Zn oxide (In:Ga:Zn = 1:3:6)", "defect": "an oxygen vacancy", "method": "Plane-wave PAW DFT in VASP 6.6.1, with the potentials In_d, Ga_d_GW, Zn, O and H, at 450 eV, in a periodic amorphous cell of about 72 metal atoms, made self-consistent at the one k-point (¼, ¼, ¼). Each run begins with a rough one in PBEsol, which in a charged cell gives a BRMIX warning, as it starts from neutral atoms. Every run is a single point at a structure that r²SCAN relaxed in our DFT code, in a cell that a learned potential had quenched. A defect's structure is a minimum from a search about one site. It needn't be the lowest there, nor its charge the stable one. The cell has one defect for about 100 O, and a uniform background cancels any charge. Its O are matched to the perfect film's by the least movement, which also names any vacant site, and a distance from the defect is from the nearest of that site and its H. r²SCAN and LAK are meta-GGAs, and HSE06 is a screened hybrid. A hyperfine coupling, as ESR or ENDOR sees it, is between the cell's one unpaired electron and a nucleus, with the atoms at rest, scalar relativity and no spin–orbit coupling. It has an isotropic (Fermi contact) part and a dipolar one, and its principal values include both. The core's polarisation is included for O, and left out for the metals. The nuclear g-factors are 5.586 for ¹H, −0.758 for ¹⁷O, 1.231 for ¹¹⁵In, 1.344 for ⁶⁹Ga and 0.350 for ⁶⁷Zn, from PySCF's table. An atom's spin is that within its own sphere, so the atoms' spins add up to less than one, and H's small sphere holds only about 37% of a neutral H atom's. The spread is the share of the atoms over which the spin lies, by the participation ratio of their spins' sizes. The pattern's standard deviation is that in field of all the ESR lines together, resolved splittings included, from the couplings of all the cell's In, Ga and H, taken as those isotopes, over all directions, at a g of 2 and in a much greater field. It isn't one line's width, and where one nucleus gives most of it, ESR may see separate lines. In, Ga and Zn count as bonded to O within 2.65, 2.35 and 2.5 Å, and to H within 2.45, 2.2 and 2.25, and H to O within 1.3.", "film's_making": "The film is modelled by 8 cubic, periodic and stoichiometric cells of 154 atoms, with no surface and no hydrogen of their own. A learned potential cooled each from a melt, at 10 K/ps from 1,900 to 700 K, at no pressure. r²SCAN relaxed the cells to zero pressure, though a cube keeps a shear stress of about 1 GPa, and aged them: it put a vacancy (neutral, and +2) or a proton at each O, or a hydride beside each metal atom, relaxed, undid that and relaxed again, and kept any form that was over 0.04 eV lower with no O–O or metal–metal bond. A wider search can still find lower ones. A sputtered or ALD film isn't made so, and its structure may differ.", "known_errors": "Such a form is almost never the stable one, and many sites have none. Of about 2,100, 99% lay over the mean of the two neighbouring charges in HSE06, and a neutral H atom by 1.7 to 3.2 eV. In eight small radicals in r²SCAN, each element's largest principal values were on average within 3% of those of PySCF with all electrons. In another, whose spin lies in a p orbital of O, r²SCAN's isotropic part there was 50% too large, and HSE06's 4%. At a Zn with spin in its d shell, the core's term that is left out can exceed the isotropic coupling. In six defects' cells in r²SCAN, four k-points moved the largest isotropic coupling by at most 3%, though in three the gap closed, so a larger cell, which wasn't tried, might not hold the electron so. LAK's and HSE06's values are at r²SCAN's structure, and would differ at their own. No second code has repeated a film.", "lab_check": "Against the largest principal values at ten nuclei, of interstitial Zn in ZnSe, H in CaF₂, muonium in MgO and the radicals ZnH, GaO and InO, HSE06's median miss was 5%, with eight within 30%, which passes our bars of 15% and three quarters. r²SCAN's was 5%, and LAK's 6%. But the only Ga and In among them, in GaO and InO, were 46 and 68% too small in HSE06, 30 and 44% in r²SCAN, and 10 and 12% in LAK. We found no measured coupling of a vacancy, or in a film.", "series": "Hyperfine couplings: oxygen vacancies in amorphous In–Ga–Zn oxide (In:Ga:Zn = 1:3:6)", "cell": {"name": "cell 7, site 73", "atoms_with_no_defect": "In7 Ga21 Zn42 O84", "side_Å": 12.59, "film's_density_g/cm³": 5.44}, "charge": "+1", "metals_about_the_vacant_site_in_the_perfect_film": "Zn4", "atoms_within_4_Å_of_the_defect_or_described_below,_by_their_numbers_in_this_cell,_xyz_in_Å": "the vacant site: 0.00 0.00 0.00; Zn 38: 0.55 -0.46 1.81; Zn 66: 0.58 -1.82 -0.45; O 138: 2.00 1.00 1.54; O 119: 2.35 -1.19 -0.74; Zn 56: 1.91 2.10 -0.09; Zn 64: -2.79 0.03 -0.68; O 113: -2.12 -1.76 -1.12; O 110: -2.60 1.17 0.99; Zn 36: 3.05 -0.57 0.92; O 117: -0.61 0.06 3.21; O 125: -0.46 0.84 -3.15; O 70: 2.13 1.73 -2.05; Ga 18: -2.35 0.32 2.62; O 135: 2.05 -1.79 2.27; O 126: 0.56 -3.54 0.49; Zn 46: 2.89 -0.13 -2.18; O 107: 0.38 -2.97 -2.06; O 95: -2.85 1.59 -1.85; O 86: 1.02 3.57 0.71; Ga 14: -1.46 2.35 -2.84; Ga 10: -1.38 -2.77 -2.51; Ga 13: 2.73 1.74 3.13; Zn 42: -0.19 1.40 4.63", "electrons": "one more than O²⁻, OH⁻, H⁻ and H₂ need", "spin's_spread": {"r²SCAN": 0.05, "LAK": 0.051, "HSE06": 0.043}, "atom_with_the_most_spin_in_its_sphere": {"r²SCAN": "Zn 38", "LAK": "Zn 38", "HSE06": "Zn 38"}, "nuclei,_which_are_any_H_and_the_atoms_with_the_most_spin_or_contact_density": [{"nucleus": "⁶⁷Zn of atom 38", "neighbours": "O at 1.89, 2.06 and 2.07 Å; nearest metal Zn at 2.64 Å", "from_the_defect_Å": 1.95, "in_the_perfect_film": "O at 1.90, 1.98, 2.03 and 2.04 Å; nearest metal Zn at 2.69 Å", "moved_from_there_Å": 0.14, "spin_in_s,_p_and_d": {"r²SCAN": "0.083 0.060 0.002", "LAK": "0.086 0.064 0.000", "HSE06": "0.091 0.063 0.003"}, "isotropic_coupling_MHz": {"r²SCAN": 382, "LAK": 380, "HSE06": 404}, "principal_values_MHz": {"r²SCAN": [370, 373, 403], "LAK": [368, 370, 402], "HSE06": [392, 394, 426]}}, {"nucleus": "⁶⁷Zn of atom 66", "neighbours": "O at 1.90, 1.96 and 1.99 Å; nearest metal Zn at 2.64 Å", "from_the_defect_Å": 1.96, "in_the_perfect_film": "O at 1.92, 1.94, 1.97 and 1.99 Å; nearest metal Zn at 2.88 Å", "moved_from_there_Å": 0.28, "spin_in_s,_p_and_d": {"r²SCAN": "0.053 0.049 0.012", "LAK": "0.054 0.050 0.009", "HSE06": "0.057 0.051 0.011"}, "isotropic_coupling_MHz": {"r²SCAN": 239, "LAK": 235, "HSE06": 251}, "principal_values_MHz": {"r²SCAN": [228, 232, 256], "LAK": [224, 228, 254], "HSE06": [240, 243, 269]}}, {"nucleus": "¹⁷O of atom 119", "neighbours_(and_how_many_O_each_metal_has)": "Zn at 1.87 Å (4 O), Zn at 1.90 Å (3 O), Zn at 1.91 Å (4 O)", "from_the_defect_Å": 2.73, "in_the_perfect_film": "Zn at 1.87 Å (4 O), Zn at 1.91 Å (4 O), Zn at 1.92 Å (4 O)", "moved_from_there_Å": 0.34, "spin_in_s,_p_and_d": {"r²SCAN": "0.006 0.069 0.000", "LAK": "0.006 0.070 0.000", "HSE06": "0.006 0.066 0.000"}, "isotropic_coupling_MHz": {"r²SCAN": -52.7, "LAK": -55.3, "HSE06": -52.5}, "principal_values_MHz": {"r²SCAN": [-39.1, -39.4, -79.6], "LAK": [-42.5, -42.7, -80.7], "HSE06": [-39.1, -39.6, -78.8]}}, {"nucleus": "¹⁷O of atom 117", "neighbours_(and_how_many_O_each_metal_has)": "Ga at 1.85 Å (4 O), Zn at 1.89 Å (3 O), Zn at 1.99 Å (4 O)", "from_the_defect_Å": 3.27, "in_the_perfect_film": "Ga at 1.89 Å (4 O), Zn at 1.90 Å (4 O), Zn at 2.02 Å (4 O), Zn at 2.33 Å (4 O)", "moved_from_there_Å": 0.2, "spin_in_s,_p_and_d": {"r²SCAN": "0.004 0.029 0.000", "LAK": "0.004 0.033 0.000", "HSE06": "0.004 0.028 0.000"}, "isotropic_coupling_MHz": {"r²SCAN": -34.4, "LAK": -34.1, "HSE06": -34.7}, "principal_values_MHz": {"r²SCAN": [-28.3, -28.6, -46.3], "LAK": [-27.9, -28.0, -46.5], "HSE06": [-28.7, -29.1, -46.3]}}, {"nucleus": "⁶⁷Zn of atom 42", "neighbours": "O at 1.93, 1.95, 1.99 and 2.03 Å; nearest metal Zn at 2.75 Å", "from_the_defect_Å": 4.84, "in_the_perfect_film": "O at 1.93, 1.95, 2.02 and 2.02 Å; nearest metal Zn at 2.77 Å", "moved_from_there_Å": 0.06, "spin_in_s,_p_and_d": {"r²SCAN": "0.002 0.002 0.001", "LAK": "0.002 0.002 0.001", "HSE06": "0.002 0.002 0.001"}, "isotropic_coupling_MHz": {"r²SCAN": 10.7, "LAK": 9.5, "HSE06": 9.4}, "principal_values_MHz": {"r²SCAN": [10.3, 10.3, 11.7], "LAK": [8.9, 9.0, 10.5], "HSE06": [8.9, 9.0, 10.2]}}, {"nucleus": "⁶⁹Ga of atom 13", "neighbours": "O at 1.83, 1.86, 1.88 and 1.90 Å; nearest metal Zn at 2.94 Å", "from_the_defect_Å": 4.5, "in_the_perfect_film": "O at 1.84, 1.87, 1.87 and 1.87 Å; nearest metal Zn at 2.90 Å", "moved_from_there_Å": 0.05, "spin_in_s,_p_and_d": {"r²SCAN": "0.002 0.001 0.001", "LAK": "0.002 0.001 0.001", "HSE06": "0.002 0.001 0.001"}, "isotropic_coupling_MHz": {"r²SCAN": 44.1, "LAK": 38.7, "HSE06": 39.2}, "principal_values_MHz": {"r²SCAN": [42.7, 43.1, 46.4], "LAK": [37.2, 37.6, 41.3], "HSE06": [37.9, 38.1, 41.6]}}], "ESR_pattern's_standard_deviation_mT": {"whole": {"r²SCAN": 4.5, "LAK": 3.4, "HSE06": 3.1}, "without_the_nucleus_that_adds_most": {"r²SCAN": 3.4, "LAK": 2.7, "HSE06": 2.5}}, "run_times": ["r²SCAN single point with spin, and hyperfine couplings, in VASP (153 atoms): 2,140 s on 16 vCPUs (AMD EPYC).", "LAK single point with spin, and hyperfine couplings, in VASP (153 atoms): 1,393 s on 16 vCPUs (Intel Xeon).", "HSE06 single point with spin, and hyperfine couplings, in VASP (153 atoms): 2,152 s on 32 vCPUs (Intel Xeon)."]}